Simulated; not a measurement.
{"formula": "BaAg2SnSe2S2", "space_group": "C2", "property": "relaxed structure and formation energy", "method": {"name": "r²SCAN+rVV10", "program": "dft", "known_error": "On compounds with a large volume per atom in our tests, it missed measured formation enthalpies by 0.06 eV per atom and volumes by 1.7% on average. Its competing phases and elements may have used any of our builds. Put on one zero, their energies agreed within 0.13 meV per atom in nine of ten, but about one magnetic run in fifty ended in another state."}, "notes": ["A learned potential took the relaxation's first steps, and DFT finished it. No distortion of lower symmetry was looked for, except any that an order of spins or orbitals brings, so the crystal may be unstable against one.", "The values with spin–orbit coupling rest on a further run, with no atom moved. All the others leave it out.", "The hull is built from a list of measured and predicted phases of these elements, in the same method. Most of those were relaxed by a learned potential and then loosely by DFT, which in a few left the potential's cell as it was.", "In our tests the cohesive energies of 22 transition metals missed by 0.4 eV per atom on average, and a compound carries its elements' errors in proportion.", "A label such as Ag1 counts that element's sites, in the structure's order.", "Our list of phases has no other structure of this formula, so none was compared.", "r²SCAN+rVV10 puts Cu's and Ag's filled d levels too high, so such a compound's gap is typically 0.6 to 1.1 eV too narrow, and can close."], "caution": "Some of these results are doubtful; see the notes after them.", "structure": {"cell": {"a": 9.968, "b": 8.215, "c": 7.001, "beta": 132.87}, "sites": [["Ag", "2a", 0, 0, 0], ["Ag", "2a", 0, 0.3648, 0], ["Ba", "2b", 0, 0.6959, 0.5], ["Sn", "2b", 0, 0.2025, 0.5], ["Se", "4c", 0.2031, 0.0254, 0.9035], ["S", "4c", 0.1897, 0.369, 0.4825]], "relaxed_in": "r²SCAN+rVV10", "before_relaxation": {"source": "a calculated one from the Open Quantum Materials Database", "space_group": "C2", "cell": {"a": 10.136, "b": 8.433, "c": 7.023, "beta": 132.04}, "sites": [["Ag", "2a", 0, 0, 0], ["Ag", "2a", 0, 0.3659, 0], ["Ba", "2b", 0, 0.6868, 0.5], ["Sn", "2b", 0, 0.1951, 0.5], ["Se", "4c", 0.198, 0.0168, 0.8987], ["S", "4c", 0.1834, 0.3617, 0.4743]]}}, "values": {"formation_energy_eV_per_atom": -0.892, "energy_above_hull_meV_per_atom": 6, "cohesive_energy_eV_per_atom": 3.84, "band_gap_eV": 0.58, "gap_is_direct": false, "least_direct_gap_eV": 0.94, "density_g_per_cm3": 5.48, "volume_Å3_per_atom": 26.26, "magnetic_order": "none", "formation_energy_with_spin_orbit_eV_per_atom": -0.89, "band_gap_with_spin_orbit_eV": 0.58, "least_direct_gap_with_spin_orbit_eV": 0.94, "dimensions_of_bonding": 3, "is_polar": true, "nearest_neighbours_Å": {"Sn–S": 2.4, "Ag–S": 2.51, "Sn–Se": 2.53, "Ag–Se": 2.54, "Ba–S": 3.33}, "neighbours": {"Ag1": "2 Se at 2.54 Å (171° apart), 2 S at 2.93 Å and 1 Ag at 3.00 Å [AgSe₂S₂, with angles of 90, 94, 137 and 171°]", "Ag2": "2 S at 2.51 Å (178° apart), 2 Se at 2.87 Å and 1 Ag at 3.00 Å [AgS₂Se₂, with angles of 88, 91, 125 and 178°]", "Ba": "4 S at 3.33 Å and 4 Se (2 at 3.37 and 2 at 3.41 Å) [BaS₄Se₄ triangular dodecahedron]", "Sn": "2 S at 2.40 Å and 2 Se at 2.53 Å [SnS₂Se₂ tetrahedron]", "Se": "1 Sn at 2.53 Å, 2 Ag at 2.54 and 2.87 Å and 2 Ba at 3.37 and 3.41 Å", "S": "1 Sn at 2.40 Å, 2 Ag at 2.51 and 2.93 Å and 2 Ba at 3.33 Å"}, "shortest_distances_of_other_pairs_Å": {"Ag–Sn": 3.75, "Ag–Ba": 3.91}, "lowest_mixture_of_other_formulas": [{"formula": "BaAg2SnS4", "space_group": "I222", "share_of_atoms": 0.5, "formation_energy_eV_per_atom": -0.932, "structure_is_from": "the Materials Project"}, {"formula": "BaAg2SnSe4", "space_group": "I222", "share_of_atoms": 0.5, "formation_energy_eV_per_atom": -0.864, "structure_is_from": "the Materials Project"}], "energy_above_that_mixture_meV_per_atom": 6}, "notes_on_the_results": {"notes": ["With a gap as narrow as this crystal's, r²SCAN+rVV10 can put the wrong valley lowest, as it does in Ge.", "Through its 2 Se and 2 S, each Ag shares edges with 4 Ba, and corners with 4 Ag (Ag–Se/S–Ag 141 to 150°) and 4 Sn. Through its 4 Se and 4 S, Ba shares edges with 8 Ag and 2 Sn, and corners with 8 Ba and 4 Sn. Through its 2 Se and 2 S, Sn shares edges with 2 Ba, and corners with 8 Ag and 4 Ba.", "The formation energy is relative to fcc Ag, bcc Ba, grey Sn, trigonal Se and orthorhombic S₈.", "No moments survive from a start with parallel spins.", "The band gap is indirect, from the zone-boundary point k = (0, 1, 0) to Γ. The least direct gap lies at the zone-boundary point k = (0, 1, 0). Here k is in the reciprocal axes of the conventional cell."]}, "run_times": {"relaxation_and_ground_state": ["The learned potential PET-MAD, first guess at the structure, which DFT may not use (8 atoms): 12 s on 4 vCPUs (AMD EPYC).", "r²SCAN+rVV10 single point, 4 runs (8 atoms): from 21 s (60 k-points) to 45 s (6×6×6 k-mesh) on 4 vCPUs (AMD EPYC), summing to 2.3 min.", "r²SCAN+rVV10 relaxation (8 atoms, 100 k-points, 6 steps): 16 s on 16 vCPUs (AMD EPYC).", "r²SCAN+rVV10 single point with band energies (8 atoms, 5×5×5 k-mesh, bands at 185 k-points): 19 s on 16 vCPUs (AMD EPYC).", "r²SCAN+rVV10 single point with band energies (8 atoms, 5×5×5 k-mesh, bands at 10 k-points): 30 s on 4 vCPUs (AMD EPYC).", "r²SCAN+rVV10+SOC single point with band energies (8 atoms, 60 k-points, bands at 11 k-points): 15 s on 16 vCPUs (AMD EPYC).", "Together these used 25 vCPU-minutes."]}}